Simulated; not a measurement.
{"formula": "VCrC2", "space_group": "R-3m", "property": "optical response and colour of a metal", "method": {"name": "r²SCAN", "program": "dft", "known_error": "In our tests on 21 metals, its reflectance near 633 nm missed the measured one by 4 percentage points in the median, but by 19 to 28 in copper, TiN and AuAl₂, and in an earlier test by 38 in VN."}, "notes": ["The spectrum is that of independent particles, without local fields or spin–orbit coupling. The free electrons' damping isn't calculated, but taken as 0.1 eV. The transitions between bands are smeared by 0.1 eV, and their lifetimes, which would smooth peaks and dips, are left out.", "A reflectance is a flat surface's at normal incidence, and the colour is that of its mirror reflection in daylight. They and ε are means over polarisations. The film is free-standing and has that mean ε, and the sunlight is AM1.5G. The sphere is far smaller than the wavelength, and a value for a range is a mean over photon energy. The dip is the lowest clear local minimum from 390 to 750 nm, and its place is only rough.", "These are the figures of the magnetic order that is given, and can change much with that order. The plasma energy and colour can be far off if the moments are false. Its magnetic order, with its orbitals, has less symmetry than the structure, and so adds to any difference between polarisations. Domains, or warmth, would average that part out.", "The lowest plasmon is taken as the first energy at which ε₁ rises through zero with an ε₂ under 2, or under 5 if that zero is sharp. The strongest peak of energy loss can lie far higher. Over 8 eV ε₁ often grazes zero, so the plasmon can be many eV wide, and another zero could have counted. Its energy hasn't been tested against measurement.", "The remaining notes are on the crystal's structure and ground state.", "r²SCAN puts the magnetic metals Cr, Fe and Co too low in energy beside many of their compounds, so one that has been made can seem unstable, most of all where that element is among its competing phases.", "r²SCAN can give a metal moments that are too large, or that the real one lacks, and can choose the wrong order."], "caution": "The crystal's structure or ground state is in some doubt; see the notes after the results.", "values": {"unscreened_plasma_energy_of_free_electrons_eV": 2.72, "polarisation_of_plasmon_and_onset": "along c", "lowest_plasmon_eV": 12.51, "interband_onset_eV": null, "reflectance_percent": {"450 nm": 52, "550 nm": 60, "633 nm": 55, "650 nm": 55}, "permittivity_at_633_nm": {"ε1": 9.0, "ε2": 28}, "dip_in_reflectance": {"wavelength_nm": 670, "reflectance_percent": 55}, "interband_ε2": {"0.5 eV": 46, "0.75 eV": 47, "1 eV": 40, "1.25 eV": 32, "1.5 eV": 30, "2 eV": 29, "3 eV": 16, "5 eV": 12}, "colour_CIELAB": {"L*": 81, "a*": -4, "b*": 5, "C*": 7}, "sunlight_absorbed_by_an_opaque_piece_percent": 43, "daylight_through_a_10_nm_film_percent": 15, "width_of_hyperbolic_range_eV": null, "absorption_of_a_small_sphere_in_water_um2_per_um3": {"400 to 700 nm": 12, "700 to 1350 nm": 3.8}, "mean_interband_ε2_from_800_to_2500_nm": 39}, "structure": {"cell": {"a": 2.942, "c": 14.217}, "sites": [["V", "3a", 0, 0, 0], ["Cr", "3b", 0, 0, 0.5], ["C", "6c", 0, 0, 0.2504]], "relaxed_in": "r²SCAN", "starting_structure": "a calculated one from the Alexandria database"}, "ground_state": {"method": "r²SCAN", "program": "dft", "energy_above_hull_meV_per_atom": 93, "magnetic_order": "antiferromagnetic"}, "notes_on_the_results": {"notes": ["The free electrons' plasma energy is 2.72 eV (2.6 across c and 3.0 along c). The plasmon is given for light polarised along c, where the crystal conducts best. That polarisation's ε₁ first rises through zero at 0.38 eV, but with an ε₂ of 60 that is too damped to count as a plasmon. The lowest zero that is sharp, or has little loss, is the plasmon at 12.51 eV.", "For light polarised along c, the ε₂ of the transitions between bands is already over 1 at 0.3 eV, the lowest energy that is looked at, so no onset is given. A clear window, in which it stays under 1 just above the plasmon, is looked for only where the plasmon lies under 5 eV.", "At 633 nm, depending on the polarisation, it reflects 54% across c and 59% along c, a contrast of 6 points by the unrounded values.", "The absorption of a small sphere of it in water has no strong, clear peak between 0.5 and 5 eV, but rises to 42 μm² per μm³ by 5 eV. The sphere's plasmon needs ε₁ near −3.5 and a small ε₂.", "From 2.48 eV to 3.52 eV, ε₁ is negative for one polarisation and positive for another, and that is the widest of several such stretches. But to count as hyperbolic it has to be larger in size than ε₂ in both, and no such range is 0.05 eV wide. Within that stretch it comes nearest at 2.76 eV, where ε is 0.23 + 17i across c and −2.4 + 18i along c.", "The order of its spins splits polarisations that the structure makes alike, so its contrast between polarisations and any hyperbolic range may owe something to that order, and aren't given as values.", "The remaining notes are on the crystal's structure and ground state.", "In its magnetic order, a distortion strains the crystal by up to 1.0%, which is averaged out in the structure that is given."]}, "run_times": {"this_property": ["r²SCAN single point with independent-particle optics (8 atoms, 1,248 k-points, 46 empty bands, spin-polarised): 7.3 min on 16 vCPUs (AMD EPYC)."]}}